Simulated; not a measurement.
{"material": "amorphous SiO₂/largely crystalline HfO₂ with an oxide layer of 50% Dy and 50% Po", "family": "dipole layers between amorphous silica and largely crystalline hafnia", "design": {"dopant": "Dy", "codopant": "Po", "share": 50}, "added_cations_1e14_per_cm2": {"Dy": 3.63, "Po": 3.63}, "method": "Learned potentials made this structure. NEP89 quenched the two films, and PET-MAD relaxed them, and then, with every mass set to 25 u, melted the middle of the stack at 5000 K, held it at 3200 K for 4.5 ps, cooled it to 1400 K in 9 ps and then to 100 K, and relaxed it. r²SCAN in our DFT code at 500 eV (PAW, Γ point, dipole correction) then relaxed it for up to 12 steps, towards 0.12 eV/Å. Atoms tagged 0 stayed where the potentials put them, and those tagged 2 moved as one body. The undoped stacks' and crystalline oxides' values were calculated beforehand in our DFT code, with the same PAW files. A threshold shift is the vacuum step of a blank, which is the same stack with a layer of HfO₂, less this stack's. The learned potential is poor for open 4f shells, so it melted Y in place of Dy, and only the DFT relaxation tells the two apart. There Dy is trivalent, with its 4f electrons held in the core, so their levels are left out of the gap.", "check_against_measurements": "This method missed its check: for six elements, differences between mean shifts were 0.32 V off, where 0.25 was allowed and predicting no change gives 0.44. That supports a large change's direction, and not its size. The other quantities are unchecked. Measured with Dy alone, in other stacks: about −0.25 V from a 1 nm cap, of which an unknown share reached the interface (Van Elshocht et al., Journal of Vacuum Science and Technology B 27, 209, 2009). No measured shift was compared for Po.", "limits": "There is no silicon channel, gate metal or fixed charge, and the layer was put at the interface by hand. The potentials have no explicit long-range electrostatics. PET-MAD's energies favour large dipoles more than r²SCAN's do, so it probably exaggerates differences between layers. The slab's free faces can set its gap. The melt's height is fixed by an assumed volume for each oxide, which the added thickness mostly repeats.", "note": "This is one small glass. Its step scatters from glass to glass by 0.6 to 1.2 V, depending on the layer, so only the mean of many is a prediction. A state's shares are as our DFT code divides it among the atoms, and another division would give other shares.", "caution": "Some of these results are doubtful; see the notes after them.", "zero_of_the_shifts": "The blank only adds HfO₂ to HfO₂, which should shift nothing, yet its vacuum step lies 0.26 ± 0.05 V from that of the stack with no layer, for an unknown cause. So the zero of these shifts is unsure by about that much, and those from the blank were mostly more negative than the measured ones.", "threshold_shift_of_all_cells_V": {"mean": -0.681, "standard_error": 0.073, "cells": 126, "mean_from_the_stack_with_no_layer": -0.402}, "r2SCAN": {"vacuum_step_hafnia_less_silica_eV": -0.447, "slab_gap_eV": 2.714, "highest_filled_state_shares": {"Si": 0.01, "O": 0.93, "Hf": 0.03, "Po": 0.03, "Dy": 0.0}, "lowest_empty_state_shares": {"Si": 0.0, "O": 0.46, "Hf": 0.05, "Po": 0.47, "Dy": 0.01}, "threshold_shift_V": -1.47, "largest_force_left_eV_per_angstrom": 0.438, "dopants": {"Dy": {"effective_coordination_number": 4.8, "oxygen_bond_angstrom": 2.249, "share_of_its_oxygens_on_Si": 0.69, "share_of_its_oxygens_on_Hf": 0.19}, "Po": {"effective_coordination_number": 3.5, "oxygen_bond_angstrom": 2.067, "share_of_its_oxygens_on_Si": 0.4, "share_of_its_oxygens_on_Hf": 0.4}}, "Si_O_Si_bridges": 39, "oxygens_on_one_Si": 18, "O_O_bonds": 0}, "structure_from_the_learned_potentials": {"cell_angstrom": [10.5, 10.5, 29.0], "elements": "Si Si O O Si O Si O O O O O Si O O O Si O O O O Si O O Si O O O O O Si O O O O O O Si O O Si O O O Si O O O O O O Si O Si O O O Si O Si Si O Si Si Si Si Si O Si O Si O O O O Hf O Hf O O Hf O O Hf Hf Hf O Hf Hf O Hf O O O O O O O O Hf Hf O O O Hf Hf O Hf O O O O O Hf O O Hf Hf O O O Hf O O O O O Hf O O O Hf Hf O O O O Hf Hf Hf O O O O Po Dy Po O O O O Dy O O O Po Dy O O O O O Dy Po O O", "tags": "1110110010101001010011110011100110001110111001110010000001111010000001102221222211111211211112222121222122122211211222111121112111222122112121211111111111111111111111", "positions_angstrom": [[9.866, 8.959, 10.736], [1.104, 5.0, 11.238], [9.494, 7.641, 9.87], [8.092, 8.083, 7.61], [0.294, 3.024, 8.925], [4.811, 9.284, 10.374], [3.524, 4.917, 7.636], [3.116, 3.634, 6.691], [10.318, 1.966, 10.039], [4.098, 6.416, 5.144], [4.447, 3.634, 11.564], [0.769, 2.7, 5.715], [8.955, 1.22, 10.406], [2.774, 8.664, 6.114], [2.64, 6.227, 7.277], [7.762, 1.741, 9.478], [5.498, 5.743, 5.776], [1.234, 3.687, 12.228], [1.29, 6.825, 5.188], [4.812, 10.078, 5.708], [2.727, 9.082, 12.51], [4.815, 4.369, 10.225], [2.361, 6.012, 11.247], [0.912, 9.401, 10.698], [6.309, 0.128, 5.902], [5.06, 5.32, 7.283], [5.672, 5.866, 10.364], [1.321, 0.897, 12.59], [3.571, 4.51, 9.193], [6.863, 2.955, 7.345], [2.055, 2.389, 6.671], [5.2, 1.366, 9.314], [4.713, 7.504, 13.56], [10.346, 6.828, 7.529], [1.585, 2.335, 8.229], [8.13, 5.674, 8.623], [8.73, 1.467, 11.998], [8.118, 8.257, 13.083], [6.897, 9.372, 13.086], [6.619, 6.899, 5.72], [8.752, 5.493, 12.204], [8.061, 4.661, 11.005], [3.724, 5.629, 15.104], [3.594, 10.123, 8.143], [2.75, 7.057, 5.883], [0.656, 4.406, 9.712], [6.174, 3.777, 9.48], [8.974, 10.135, 10.091], [6.418, 1.572, 5.143], [9.166, 7.465, 5.288], [7.647, 0.164, 16.053], [3.431, 10.082, 6.537], [10.021, 4.987, 5.778], [7.791, 7.989, 6.003], [2.642, 0.963, 6.173], [6.151, 4.342, 5.169], [6.517, 0.387, 7.487], [1.963, 10.231, 11.654], [9.438, 8.826, 12.306], [4.202, 0.06, 9.594], [0.576, 5.572, 16.945], [9.66, 3.036, 7.698], [7.108, 5.09, 9.782], [9.029, 7.041, 8.449], [10.364, 6.546, 5.918], [6.956, 3.012, 5.712], [6.589, 1.735, 8.373], [8.534, 3.008, 5.316], [9.867, 3.431, 6.123], [10.285, 5.821, 11.818], [5.036, 6.574, 14.884], [7.341, 9.453, 5.45], [5.992, 7.377, 23.851], [8.384, 9.126, 21.844], [3.184, 0.376, 23.799], [5.507, 3.681, 18.559], [5.662, 2.127, 22.04], [9.801, 0.373, 22.329], [5.991, 0.377, 23.851], [3.134, 9.128, 21.842], [5.63, 7.507, 18.304], [1.961, 4.802, 17.368], [1.789, 0.27, 19.398], [2.702, 2.051, 19.832], [6.662, 1.862, 15.851], [7.135, 9.126, 23.429], [4.081, 9.052, 18.189], [8.486, 2.261, 19.586], [4.55, 7.377, 22.324], [5.306, 3.429, 16.496], [2.822, 8.948, 19.751], [0.02, 5.014, 15.517], [4.594, 5.564, 18.234], [5.662, 5.626, 22.039], [3.134, 2.128, 21.842], [0.742, 0.373, 23.855], [3.134, 5.63, 21.842], [7.833, 6.836, 12.338], [8.432, 3.878, 23.803], [3.396, 4.006, 16.109], [1.887, 5.624, 23.429], [5.991, 3.878, 23.853], [0.412, 9.125, 22.041], [4.575, 0.659, 13.176], [7.136, 5.626, 23.43], [1.887, 2.124, 23.429], [1.903, 3.856, 19.843], [7.136, 2.126, 23.43], [0.742, 3.875, 23.857], [3.182, 3.876, 23.797], [9.536, 3.86, 20.268], [9.613, 7.45, 20.237], [8.383, 2.128, 21.845], [8.678, 5.685, 19.658], [4.379, 7.41, 20.182], [3.183, 7.377, 23.8], [9.799, 7.374, 22.33], [4.55, 3.878, 22.325], [4.303, 0.417, 20.202], [6.633, 1.814, 18.508], [2.384, 9.361, 15.496], [2.963, 5.552, 19.667], [0.411, 5.624, 22.043], [6.314, 5.613, 14.665], [4.443, 3.838, 20.241], [6.628, 9.447, 18.625], [0.411, 2.125, 22.044], [5.135, 0.342, 18.311], [10.442, 1.608, 15.391], [9.414, 9.408, 17.999], [0.743, 7.374, 23.854], [1.888, 9.123, 23.428], [9.799, 3.874, 22.33], [7.143, 7.124, 19.673], [8.432, 7.377, 23.804], [8.433, 0.375, 23.802], [5.058, 0.541, 16.279], [8.361, 8.979, 19.724], [4.551, 0.378, 22.326], [8.273, 8.875, 16.405], [5.662, 9.127, 22.039], [9.038, 0.383, 20.23], [8.383, 5.629, 21.844], [5.096, 7.726, 16.059], [6.42, 0.768, 12.293], [4.367, 9.52, 14.749], [8.255, 5.244, 15.509], [1.898, 7.228, 19.48], [1.011, 7.162, 16.668], [10.176, 9.417, 15.587], [7.314, 4.214, 19.133], [3.96, 7.53, 11.52], [2.989, 0.591, 10.638], [9.694, 1.943, 18.076], [6.84, 1.888, 13.886], [1.023, 8.09, 14.868], [3.073, 2.402, 12.676], [9.852, 5.583, 18.01], [2.761, 2.864, 14.732], [3.878, 2.194, 18.227], [7.381, 7.279, 17.161], [8.454, 7.862, 14.601], [10.242, 2.431, 13.465], [0.284, 0.554, 17.073], [8.758, 4.53, 13.531], [8.022, 3.325, 16.006]]}, "structure_after_r2SCAN": {"cell_angstrom": [10.5, 10.5, 29.0], "elements": "Si Si O O Si O Si O O O O O Si O O O Si O O O O Si O O Si O O O O O Si O O O O O O Si O O Si O O O Si O O O O O O Si O Si O O O Si O Si Si O Si Si Si Si Si O Si O Si O O O O Hf O Hf O O Hf O O Hf Hf Hf O Hf Hf O Hf O O O O O O O O Hf Hf O O O Hf Hf O Hf O O O O O Hf O O Hf Hf O O O Hf O O O O O Hf O O O Hf Hf O O O O Hf Hf Hf O O O O Po Dy Po O O O O Dy O O O Po Dy O O O O O Dy Po O O", "tags": "1110110010101001010011110011100110001110111001110010000001111010000001102221222211111211211112222121222122122211211222111121112111222122112121211111111111111111111111", "positions_angstrom": [[9.931, 8.936, 10.712], [1.167, 4.994, 11.159], [9.52, 7.63, 9.853], [8.092, 8.083, 7.61], [0.298, 3.036, 8.91], [4.91, 9.32, 10.328], [3.524, 4.917, 7.636], [3.116, 3.634, 6.691], [10.328, 1.99, 10.029], [4.098, 6.416, 5.144], [4.503, 3.611, 11.541], [0.769, 2.7, 5.715], [8.99, 1.2, 10.387], [2.774, 8.664, 6.114], [2.64, 6.227, 7.277], [7.768, 1.694, 9.475], [5.498, 5.743, 5.776], [1.318, 3.664, 12.103], [1.29, 6.825, 5.188], [4.812, 10.078, 5.708], [2.802, 9.044, 12.437], [4.838, 4.343, 10.201], [2.411, 6.017, 11.145], [0.977, 9.361, 10.638], [6.309, 0.128, 5.902], [5.06, 5.32, 7.283], [5.702, 5.836, 10.33], [1.37, 0.854, 12.525], [3.586, 4.485, 9.182], [6.863, 2.955, 7.345], [2.055, 2.389, 6.671], [5.2, 1.387, 9.294], [4.869, 7.451, 13.33], [10.346, 6.828, 7.529], [1.585, 2.335, 8.229], [8.13, 5.674, 8.623], [8.767, 1.427, 11.971], [8.161, 8.177, 12.975], [6.977, 9.318, 12.928], [6.619, 6.899, 5.72], [8.817, 5.423, 12.11], [8.121, 4.572, 10.923], [3.81, 5.68, 14.903], [3.594, 10.123, 8.143], [2.75, 7.057, 5.883], [0.678, 4.435, 9.638], [6.19, 3.749, 9.45], [9.04, 10.116, 10.074], [6.418, 1.572, 5.143], [9.166, 7.465, 5.288], [7.767, 0.062, 15.841], [3.431, 10.082, 6.537], [10.021, 4.987, 5.778], [7.791, 7.989, 6.003], [2.642, 0.963, 6.173], [6.151, 4.342, 5.169], [6.517, 0.387, 7.487], [2.016, 10.196, 11.602], [9.529, 8.754, 12.281], [4.232, 0.064, 9.566], [0.629, 5.484, 16.743], [9.66, 3.036, 7.698], [7.129, 5.057, 9.761], [9.029, 7.041, 8.449], [10.364, 6.546, 5.918], [6.956, 3.012, 5.712], [6.589, 1.735, 8.373], [8.534, 3.008, 5.316], [9.867, 3.431, 6.123], [10.346, 5.798, 11.745], [5.183, 6.534, 14.658], [7.341, 9.453, 5.45], [6.026, 7.138, 23.577], [8.418, 8.887, 21.569], [3.218, 0.138, 23.524], [5.532, 3.442, 18.31], [5.697, 1.888, 21.766], [9.835, 0.134, 22.055], [6.025, 0.138, 23.577], [3.168, 8.889, 21.567], [5.666, 7.252, 18.09], [2.056, 4.824, 17.226], [1.852, 0.026, 19.145], [2.759, 1.8, 19.567], [6.752, 1.74, 15.722], [7.169, 8.887, 23.154], [4.152, 8.816, 17.933], [8.508, 2.041, 19.333], [4.584, 7.138, 22.05], [5.318, 3.28, 16.258], [2.866, 8.716, 19.493], [0.141, 4.942, 15.295], [4.619, 5.326, 17.918], [5.697, 5.387, 21.765], [3.168, 1.889, 21.568], [0.776, 0.135, 23.58], [3.168, 5.391, 21.568], [7.894, 6.774, 12.184], [8.466, 3.639, 23.529], [3.487, 4.064, 15.921], [1.921, 5.385, 23.155], [6.025, 3.639, 23.578], [0.446, 8.886, 21.767], [4.63, 0.593, 13.001], [7.171, 5.387, 23.155], [1.921, 1.886, 23.155], [1.928, 3.579, 19.53], [7.17, 1.887, 23.155], [0.776, 3.636, 23.583], [3.216, 3.638, 23.523], [9.565, 3.641, 19.984], [9.638, 7.213, 19.953], [8.418, 1.889, 21.57], [8.678, 5.459, 19.391], [4.415, 7.163, 19.887], [3.218, 7.138, 23.526], [9.833, 7.136, 22.055], [4.585, 3.639, 22.051], [4.388, 0.156, 19.927], [6.687, 1.593, 18.171], [2.342, 9.231, 15.328], [2.955, 5.304, 19.374], [0.446, 5.386, 21.768], [6.4, 5.495, 14.507], [4.451, 3.629, 19.964], [6.757, 9.177, 18.134], [0.445, 1.886, 21.77], [5.176, 0.102, 18.016], [10.538, 1.52, 15.214], [9.455, 9.128, 17.771], [0.777, 7.136, 23.58], [1.922, 8.884, 23.154], [9.834, 3.635, 22.056], [7.138, 6.954, 19.48], [8.467, 7.138, 23.53], [8.467, 0.136, 23.528], [5.13, 0.358, 16.01], [8.404, 8.74, 19.476], [4.585, 0.139, 22.052], [8.168, 8.705, 16.288], [5.696, 8.889, 21.764], [9.051, 0.152, 19.957], [8.418, 5.39, 21.57], [5.321, 7.708, 15.807], [6.476, 0.692, 12.202], [4.299, 9.426, 14.49], [8.306, 5.173, 15.416], [1.927, 7.008, 19.258], [0.955, 7.105, 16.506], [10.096, 9.31, 15.355], [7.31, 3.984, 18.937], [4.016, 7.522, 11.359], [3.02, 0.576, 10.59], [9.701, 1.707, 17.831], [6.841, 1.842, 13.76], [0.968, 7.977, 14.718], [3.117, 2.354, 12.589], [9.874, 5.352, 17.756], [2.8, 2.89, 14.605], [3.969, 1.922, 17.99], [7.494, 6.865, 16.983], [8.412, 7.708, 14.487], [10.306, 2.444, 13.363], [0.286, 0.353, 16.823], [8.83, 4.435, 13.394], [8.046, 3.256, 15.926]]}, "notes_on_the_results": {"known_limit": "Where our DFT code holds a lanthanide's 4f shell in the core, it uses pslibrary's PAW files with an added f projector. That projector was set by agreement with VASP, so a repeat in VASP isn't wholly independent. "}, "run_times": ["melt and quench of 2 cells with the learned potential PET-MAD, 64 runs (166 atoms): 2,064 to 7,037 s each on 4 vCPUs (AMD EPYC, Intel Xeon).", "r²SCAN relaxation in our DFT code, 128 runs (166 atoms): 518 to 2,985 s each on 16 vCPUs (AMD EPYC, Intel Xeon).", "HSE06 single point in our DFT code, 4 runs (166 atoms): 875 to 1,582 s each on 16 vCPUs (AMD EPYC, Intel Xeon)."]}